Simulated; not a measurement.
{"formula": "Nb4AlC3", "space_group": "P6_3/mmc", "property": "relaxed structure and ground state", "method": {"name": "rVV10", "program": "VASP 6.6.1", "in_general": "The crystal is relaxed with density functional theory in VASP, a plane-wave PAW code, using rVV10, a nonlocal van der Waals functional, with spin. DFT starts from a learned potential's guess (PET-MAD or PET-OMat) where that lies near the starting structure, and from the starting structure too where the guess goes far. A few collinear magnetic orders are tried wherever a moment survives, and the relaxation keeps the starting symmetry unless such an order lowers it. All this is at 0 K, for perfectly ordered crystals, without zero-point energy, spin–orbit coupling or a Hubbard U. VASP gives the energies, forces and stresses, and our own optimiser moves the atoms and the cell, with the stress corrected for the finite cutoff."}, "values": {"volume_Å3_per_atom": 13.26, "density_g_per_cm3": 6.8, "formation_energy_eV_per_atom": -0.508, "band_gap_eV": 0.0, "magnetic_order": "none"}, "structure": {"cell": {"a": 3.168, "c": 24.412}, "sites": [["Nb", "4e", 0, 0, 0.1575], ["Nb", "4f", "1/3", "2/3", 0.0552], ["Al", "2c", "1/3", "2/3", 0.25], ["C", "2a", 0, 0, 0], ["C", "4f", "1/3", "2/3", 0.6086]], "relaxed_in": "rVV10", "starting_structure": "a calculated one from the Materials Project", "before_relaxation": {"space_group": "P6_3/mmc", "cell": {"a": 3.16, "c": 24.365}, "sites": [["Nb", "4e", 0, 0, 0.1572], ["Nb", "4f", "1/3", "2/3", 0.0552], ["Al", "2c", "1/3", "2/3", 0.25], ["C", "2a", 0, 0, 0], ["C", "4f", "1/3", "2/3", 0.6087]]}}, "notes_on_the_results": {"notes": ["Relaxed Nb₄AlC₃: space group P6_3/mmc, 16 atoms in the primitive cell, 13.26 Å³ per atom, 6.80 g/cm³", "Neighbours: Nb1 has 3 C at 2.18 Å, 3 Al at 2.91 Å and 9 Nb (3 at 3.10 and 6 at 3.17 Å). Nb2 has 6 C (3 at 2.25 and 3 at 2.27 Å) and 12 Nb (3 at 3.10, 6 at 3.17 and 3 at 3.26 Å) [NbC₆ octahedron]. Al has 6 Nb at 2.91 Å and 6 Al at 3.17 Å [anticuboctahedron]. C1 has 6 Nb at 2.27 Å. C2 has 6 Nb (3 at 2.18 and 3 at 2.25 Å).", "Formation energy: −0.508 eV per atom, from bcc Nb (space group Im-3m), fcc Al (space group Fm-3m) and graphite (space group P6_3/mmc).", "Magnetism: no moments. No lower state came from starting with parallel spins.", "Band gap (rVV10): none, so it is a metal. The density of states at the Fermi level, averaged over about 0.1 eV, is 0.31 per eV per atom."]}, "run_times": {"this_calculation": ["VASP, rVV10 single point, 4 runs (16 atoms): from 65 s (200 k-points, light settings) to 2.2 min (200 k-points, spin-polarised, light settings) on 32 vCPUs (AMD EPYC), summing to 6.5 min.", "The learned potential PET-OMat, finite-difference Hessian to precondition DFT's relaxation (16 atoms): 9 s on 4 vCPUs (AMD EPYC).", "VASP, rVV10 relaxation (16 atoms, 200 k-points, 4 steps): 6.0 min on 32 vCPUs (AMD EPYC).", "VASP, rVV10 single point with band energies (16 atoms, 288 k-points, bands at 90 k-points): 3.5 min on 32 vCPUs (AMD EPYC).", "Together these used 8.5 vCPU-hours."]}}